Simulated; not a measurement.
{"formula": "Sr2SiO3Cl2", "space_group": "I4/m", "property": "infrared spectrum", "method": {"name": "r²SCAN, from the harmonic vibrations at Γ and the Born charges", "program": "dft", "known_error": "In our tests of r²SCAN on 200 measured infrared and Raman lines of 41 crystals, half of the frequencies were within 1.6% and nine in ten within 7%, soft ones worst, but no intensity was compared with a measurement."}, "notes": ["By symmetry, the optical modes are 13Ag + 13Bg + 11Eg, seen in Raman spectra alone; 10Au + 13Eu, seen in infrared spectra alone; and 9Bu, seen in neither.", "Only a few kinds of bond are examined in naming a mode's motion, so it may also stretch others.", "The lines are at their harmonic, transverse frequencies. Stability away from Γ wasn't calculated. Intensities are areas, averaged over directions and for a mole of the formula as it's written. A relative one has the largest as 100, and is null where symmetry forbids the line. Brackets give the direction of the field that is absorbed. Only the main shares of the kinetic energy are given.", "The remaining notes are on the crystal's structure and ground state.", "The gap in r²SCAN is typically 20 to 30% too narrow, by our tests."], "structure": {"cell": {"a": 11.207, "c": 9.528}, "sites": [["Sr", "16i", 0.0823, 0.2512, 0.2304], ["Si", "8h", 0.3179, 0.4044, 0], ["O", "8h", 0.3366, 0.5508, 0], ["O", "16i", 0.1281, 0.7549, 0.3538], ["Cl", "4d", 0, 0.5, 0.25], ["Cl", "4e", 0, 0, 0.2029], ["Cl", "8h", 0.1, 0.7453, 0]], "relaxed_in": "r²SCAN", "starting_structure": "a calculated one from the Materials Project"}, "values": {"infrared_active_lines": 23, "strongest_line_cm-1": 1011, "its_intensity_km_per_mol": 859, "total_intensity_km_per_mol": 3921, "highest_polar_longitudinal_frequency_cm-1": 1063, "lines": [{"frequency_cm-1": 42, "symmetry": "Bg", "relative_intensity": null, "raman_active": true, "kinetic_energy": "Cl 98%"}, {"frequency_cm-1": 55, "symmetry": "Eg", "relative_intensity": null, "raman_active": true, "kinetic_energy": "Sr 83%"}, {"frequency_cm-1": 61, "symmetry": "Au (∥ c)", "relative_intensity": 2, "raman_active": false, "kinetic_energy": "Cl 92%"}, {"frequency_cm-1": 73, "symmetry": "Bu", "relative_intensity": null, "raman_active": false, "kinetic_energy": "Sr 86%"}, {"frequency_cm-1": 77, "symmetry": "Ag", "relative_intensity": null, "raman_active": true, "kinetic_energy": "Cl 84%, Sr 16%"}, {"frequency_cm-1": 83, "symmetry": "Bg", "relative_intensity": null, "raman_active": true, "kinetic_energy": "Sr 75%, Cl 24%"}, {"frequency_cm-1": 92, "symmetry": "Eu (⊥ c)", "relative_intensity": 4, "raman_active": false, "kinetic_energy": "Cl 85%"}, {"frequency_cm-1": 103, "symmetry": "Au (∥ c)", "relative_intensity": 5, "raman_active": false, "kinetic_energy": "Sr 81%, Cl 17%"}, {"frequency_cm-1": 103, "symmetry": "Ag", "relative_intensity": null, "raman_active": true, "kinetic_energy": "Cl 57%, Sr 42%"}, {"frequency_cm-1": 104, "symmetry": "Eg", "relative_intensity": null, "raman_active": true, "kinetic_energy": "Sr 77%, Cl 18%"}, {"frequency_cm-1": 104, "symmetry": "Eu (⊥ c)", "relative_intensity": 6, "raman_active": false, "kinetic_energy": "Sr 73%, Cl 23%"}, {"frequency_cm-1": 105, "symmetry": "Bu", "relative_intensity": null, "raman_active": false, "kinetic_energy": "Sr 87%"}, {"frequency_cm-1": 109, "symmetry": "Bg", "relative_intensity": null, "raman_active": true, "kinetic_energy": "Cl 47%, Sr 43%"}, {"frequency_cm-1": 111, "symmetry": "Au (∥ c)", "relative_intensity": 6, "raman_active": false, "kinetic_energy": "Cl 75%, Sr 23%"}, {"frequency_cm-1": 120, "symmetry": "Au (∥ c)", "relative_intensity": 1, "raman_active": false, "kinetic_energy": "Sr 79%"}, {"frequency_cm-1": 127, "symmetry": "Ag", "relative_intensity": null, "raman_active": true, "kinetic_energy": "Sr 79%"}, {"frequency_cm-1": 128, "symmetry": "Bg", "relative_intensity": null, "raman_active": true, "kinetic_energy": "Sr 63%, Cl 33%"}, {"frequency_cm-1": 128, "symmetry": "Bu", "relative_intensity": null, "raman_active": false, "kinetic_energy": "Sr 79%, O 18%"}, {"frequency_cm-1": 130, "symmetry": "Eg", "relative_intensity": null, "raman_active": true, "kinetic_energy": "Sr 72%"}, {"frequency_cm-1": 132, "symmetry": "Bg", "relative_intensity": null, "raman_active": true, "kinetic_energy": "Cl 68%, Sr 25%"}, {"frequency_cm-1": 134, "symmetry": "Ag", "relative_intensity": null, "raman_active": true, "kinetic_energy": "Cl 50%, Sr 46%"}, {"frequency_cm-1": 139, "symmetry": "Eu (⊥ c)", "relative_intensity": 2, "raman_active": false, "kinetic_energy": "Sr 79%"}, {"frequency_cm-1": 148, "symmetry": "Ag", "relative_intensity": null, "raman_active": true, "kinetic_energy": "Cl 76%, Sr 23%"}, {"frequency_cm-1": 149, "symmetry": "Bu", "relative_intensity": null, "raman_active": false, "kinetic_energy": "Cl 64%, O 18%, Sr 17%"}, {"frequency_cm-1": 150, "symmetry": "Eu (⊥ c)", "relative_intensity": 11, "raman_active": false, "kinetic_energy": "Cl 72%, Sr 23%"}, {"frequency_cm-1": 154, "symmetry": "Eg", "relative_intensity": null, "raman_active": true, "kinetic_energy": "Cl 80%, Sr 17%"}, {"frequency_cm-1": 158, "symmetry": "Au (∥ c)", "relative_intensity": 10, "raman_active": false, "kinetic_energy": "Cl 75%, Sr 18%"}, {"frequency_cm-1": 160, "symmetry": "Bg", "relative_intensity": null, "raman_active": true, "kinetic_energy": "O 82%", "motion": "bends Si₄O₁₂ groups"}, {"frequency_cm-1": 172, "symmetry": "Ag", "relative_intensity": null, "raman_active": true, "kinetic_energy": "Sr 78%, Cl 22%"}, {"frequency_cm-1": 182, "symmetry": "Eg", "relative_intensity": null, "raman_active": true, "kinetic_energy": "O 41%, Cl 27%, Sr 24%"}, {"frequency_cm-1": 189, "symmetry": "Eu (⊥ c)", "relative_intensity": 37, "raman_active": false, "kinetic_energy": "Sr 41%, O 31%, Si 19%"}, {"frequency_cm-1": 192, "symmetry": "Bg", "relative_intensity": null, "raman_active": true, "kinetic_energy": "Sr 63%, Cl 22%"}, {"frequency_cm-1": 193, "symmetry": "Au (∥ c)", "relative_intensity": 14, "raman_active": false, "kinetic_energy": "O 49%, Sr 32%"}, {"frequency_cm-1": 195, "symmetry": "Ag", "relative_intensity": null, "raman_active": true, "kinetic_energy": "O 49%, Si 27%, Sr 15%", "motion": "turns Si₄O₁₂ groups"}, {"frequency_cm-1": 196, "symmetry": "Eg", "relative_intensity": null, "raman_active": true, "kinetic_energy": "Cl 49%, O 39%"}, {"frequency_cm-1": 201, "symmetry": "Eu (⊥ c)", "relative_intensity": 0, "raman_active": false, "kinetic_energy": "Cl 90%"}, {"frequency_cm-1": 206, "symmetry": "Eu (⊥ c)", "relative_intensity": 13, "raman_active": false, "kinetic_energy": "Cl 81%"}, {"frequency_cm-1": 212, "symmetry": "Eg", "relative_intensity": null, "raman_active": true, "kinetic_energy": "Cl 70%, O 21%"}, {"frequency_cm-1": 214, "symmetry": "Bu", "relative_intensity": null, "raman_active": false, "kinetic_energy": "O 74%, Sr 18%", "motion": "bends Si₄O₁₂ groups"}, {"frequency_cm-1": 228, "symmetry": "Bu", "relative_intensity": null, "raman_active": false, "kinetic_energy": "O 67%", "motion": "bends Si₄O₁₂ groups"}, {"frequency_cm-1": 230, "symmetry": "Eg", "relative_intensity": null, "raman_active": true, "kinetic_energy": "O 57%, Cl 28%"}, {"frequency_cm-1": 234, "symmetry": "Bg", "relative_intensity": null, "raman_active": true, "kinetic_energy": "O 46%, Si 34%, Sr 21%", "motion": "bends Si₄O₁₂ groups"}, {"frequency_cm-1": 244, "symmetry": "Au (∥ c)", "relative_intensity": 1, "raman_active": false, "kinetic_energy": "O 80%", "motion": "bends Si₄O₁₂ groups"}, {"frequency_cm-1": 307, "symmetry": "Eu (⊥ c)", "relative_intensity": 6, "raman_active": false, "kinetic_energy": "O 98%", "motion": "bends Si₄O₁₂ groups"}, {"frequency_cm-1": 326, "symmetry": "Au (∥ c)", "relative_intensity": 0, "raman_active": false, "kinetic_energy": "O 98%", "motion": "bends Si₄O₁₂ groups"}, {"frequency_cm-1": 343, "symmetry": "Ag", "relative_intensity": null, "raman_active": true, "kinetic_energy": "O 86%", "motion": "bends Si₄O₁₂ groups"}, {"frequency_cm-1": 355, "symmetry": "Bg", "relative_intensity": null, "raman_active": true, "kinetic_energy": "O 86%", "motion": "bends Si₄O₁₂ groups"}, {"frequency_cm-1": 361, "symmetry": "Eu (⊥ c)", "relative_intensity": 0, "raman_active": false, "kinetic_energy": "O 82%", "motion": "bends Si₄O₁₂ groups"}, {"frequency_cm-1": 363, "symmetry": "Eg", "relative_intensity": null, "raman_active": true, "kinetic_energy": "O 91%", "motion": "bends Si₄O₁₂ groups"}, {"frequency_cm-1": 409, "symmetry": "Ag", "relative_intensity": null, "raman_active": true, "kinetic_energy": "O 94%", "motion": "bends Si₄O₁₂ groups"}, {"frequency_cm-1": 416, "symmetry": "Bu", "relative_intensity": null, "raman_active": false, "kinetic_energy": "O 98%", "motion": "bends Si₄O₁₂ groups"}, {"frequency_cm-1": 432, "symmetry": "Bu", "relative_intensity": null, "raman_active": false, "kinetic_energy": "O 64%, Si 36%", "motion": "bends Si₄O₁₂ groups"}, {"frequency_cm-1": 436, "symmetry": "Bg", "relative_intensity": null, "raman_active": true, "kinetic_energy": "O 78%, Si 21%", "motion": "bends Si₄O₁₂ groups"}, {"frequency_cm-1": 459, "symmetry": "Ag", "relative_intensity": null, "raman_active": true, "kinetic_energy": "O 53%, Si 47%", "motion": "bends Si₄O₁₂ groups"}, {"frequency_cm-1": 463, "symmetry": "Eu (⊥ c)", "relative_intensity": 59, "raman_active": false, "kinetic_energy": "O 69%, Si 30%", "motion": "bends Si₄O₁₂ groups"}, {"frequency_cm-1": 486, "symmetry": "Eg", "relative_intensity": null, "raman_active": true, "kinetic_energy": "O 78%, Si 21%", "motion": "bends Si₄O₁₂ groups"}, {"frequency_cm-1": 532, "symmetry": "Au (∥ c)", "relative_intensity": 11, "raman_active": false, "kinetic_energy": "O 79%, Si 19%", "motion": "bends Si₄O₁₂ groups"}, {"frequency_cm-1": 545, "symmetry": "Ag", "relative_intensity": null, "raman_active": true, "kinetic_energy": "Si 50%, O 49%"}, {"frequency_cm-1": 626, "symmetry": "Eu (⊥ c)", "relative_intensity": 27, "raman_active": false, "kinetic_energy": "Si 68%, O 32%", "motion": "stretches Si–O"}, {"frequency_cm-1": 723, "symmetry": "Bg", "relative_intensity": null, "raman_active": true, "kinetic_energy": "Si 84%, O 16%", "motion": "stretches Si–O"}, {"frequency_cm-1": 887, "symmetry": "Bg", "relative_intensity": null, "raman_active": true, "kinetic_energy": "O 80%, Si 20%", "motion": "stretches Si–O symmetrically"}, {"frequency_cm-1": 908, "symmetry": "Eu (⊥ c)", "relative_intensity": 68, "raman_active": false, "kinetic_energy": "O 70%, Si 30%", "motion": "stretches Si–O symmetrically"}, {"frequency_cm-1": 957, "symmetry": "Ag", "relative_intensity": null, "raman_active": true, "kinetic_energy": "O 70%, Si 30%", "motion": "stretches Si–O symmetrically"}, {"frequency_cm-1": 978, "symmetry": "Ag", "relative_intensity": null, "raman_active": true, "kinetic_energy": "O 82%, Si 18%", "motion": "stretches Si–O antisymmetrically"}, {"frequency_cm-1": 1011, "symmetry": "Au (∥ c)", "relative_intensity": 100, "raman_active": false, "kinetic_energy": "O 52%, Si 48%", "motion": "stretches Si–O antisymmetrically"}, {"frequency_cm-1": 1015, "symmetry": "Bu", "relative_intensity": null, "raman_active": false, "kinetic_energy": "O 52%, Si 47%", "motion": "stretches Si–O antisymmetrically"}, {"frequency_cm-1": 1028, "symmetry": "Eg", "relative_intensity": null, "raman_active": true, "kinetic_energy": "O 53%, Si 47%", "motion": "stretches Si–O antisymmetrically"}, {"frequency_cm-1": 1041, "symmetry": "Eu (⊥ c)", "relative_intensity": 73, "raman_active": false, "kinetic_energy": "O 85%, Si 15%", "motion": "stretches Si–O"}, {"frequency_cm-1": 1052, "symmetry": "Bg", "relative_intensity": null, "raman_active": true, "kinetic_energy": "O 88%", "motion": "stretches Si–O"}]}, "ground_state": {"method": "r²SCAN", "program": "dft", "energy_above_hull_meV_per_atom": 0, "magnetic_order": "none"}, "notes_on_the_results": {"notes": ["The Born charges, as means over directions and each element's atoms, are 2.49 for Sr, 3.20 for Si, −1.92 for O and −1.20 for Cl. A line's dipole needn't follow from the mean Born charges, since their principal values run from −3.03 to −1.21 for O and from −1.47 to −0.67 for Cl."]}, "run_times": {"this_property": ["r²SCAN DFPT Γ-point phonons, permittivity and Born charges with their ground state (32 atoms, 3×3×3 k-mesh, further k-points of its own for the field's response): 1.8 min on 16 vCPUs (Intel Xeon)."]}}